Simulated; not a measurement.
{"formula": "Na4ScRh3O8", "space_group": "R-3m", "property": "Bader charges", "method": {"name": "r²SCAN, with Bader's analysis of the density", "program": "our DFT code", "known_error": "In our tests on over 100 crystals, our DFT code's and VASP's mean charges of an element differed by 0.01 e in the median, and by about 0.3 e at most, in perchlorates, where our DFT code's match a calculation with all the electrons."}, "notes": ["Sites are numbered by element in the order of the structure's list, and are given only where an element's atoms differ by 0.05 e or more.", "A Bader charge is not an oxidation state: in a salt it's usually smaller, and in an alloy it also counts how the atoms share the space.", "Our own script averages the atoms' charges, and gives any maximum of the density on a bond between two like atoms of a non-metal or metalloid to those atoms.", "The remaining notes are on the crystal's structure and ground state.", "In our tests on compounds of Rh, Ir, Pd, Pt or Au with oxygen or a halogen, the gap in r²SCAN was typically 30 to 50% narrower than HSE06's, which may itself be too wide."], "values": {"mean_charges_e": {"Na": 0.87, "Sc": 2.06, "Rh": 1.28, "O": -1.17}, "charges_of_unlike_sites_e": {"O1": -1.07, "O2": -1.2}, "mean_basin_volumes_Å3": {"Na": 7.5, "Sc": 8.2, "Rh": 12.3, "O": 12.4}}, "structure": {"cell": {"a": 6.176, "c": 15.848}, "sites": [["Na", "3a", 0, 0, 0], ["Na", "9e", 0.5, 0, 0], ["Sc", "3b", 0, 0, 0.5], ["Rh", "9d", 0.5, 0, 0.5], ["O", "6c", 0, 0, 0.2321], ["O", "18h", 0.1648, 0.8352, 0.0967]], "relaxed_in": "r²SCAN", "starting_structure": "a calculated one from the Alexandria database"}, "ground_state": {"method": "r²SCAN", "program": "our DFT code", "energy_above_hull_meV_per_atom": 10, "magnetic_order": "none"}, "run_times": {"this_property": ["Our DFT code, r²SCAN single point with Bader charges (16 atoms, 6×6×6 k-mesh): 19 s on 4 vCPUs (Intel Xeon)."]}}